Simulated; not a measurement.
{"series": "Competing phases: rutile TiO₂ with n times 1 Sc for Ti and 1 interstitial H, in the lowest arrangement found, stress-free", "what_changes": "the share", "about": "These values are gathered from the members' own records, and the series may have further members that aren't given here. A pair of members is compared in the methods that have both. The methods disagree on it if two put it in opposite orders, each by more than any stated margin, and it's otherwise too close to tell if one is within that margin. Signs are counted likewise. A percentage is null where the mean size is within the margin. Agreement between methods doesn't show that they're right.", "quantities": [{"quantity": "the anatase phase's energy over the rutile one's, in meV per formula unit", "methods_and_checks": [{"for": ["n = 0"], "about": "DFT in VASP at 0 K, in small ordered cells, from structures that the learned potential PET-MAD proposed. Each functional has its own relaxations, but for HSE06, which is on the r²SCAN+rVV10 structures. Of the checks against measurements that bear on such cells, r²SCAN+rVV10 passed none and missed 1, as the members' records say. Every method here puts undoped anatase, brookite and α-PbO₂-type TiO₂ below rutile, though all three are measured to lie above it."}, {"for": ["n = 1 in 16 formula units, Ti₁₅ScHO₃₂", "n = 1 in 8 formula units, Ti₇ScHO₁₆", "n = 2 in 8 formula units, Ti₆Sc₂H₂O₁₆"], "about": "DFT in VASP at 0 K, in small ordered cells, from structures that the learned potential PET-MAD proposed. Each functional has its own relaxations, but for HSE06, which is on the r²SCAN+rVV10 structures. Of the checks against measurements that bear on such cells, r²SCAN+rVV10 passed none and missed 1, as the members' records say. A doped cell is one arrangement in one shape of cell, either of which can decide the sign of a change. Every method here puts undoped anatase, brookite and α-PbO₂-type TiO₂ below rutile, though all three are measured to lie above it."}], "members": [{"member": "n = 0", "r²SCAN+rVV10": -4.3, "PBEsol": -62.8, "LDA": -34.6, "HSE06": -91.3}, {"member": "n = 1 in 16 formula units, Ti₁₅ScHO₃₂", "r²SCAN+rVV10": 6.6, "PBEsol": -50.7, "LDA": -23.7, "HSE06": -79.7}, {"member": "n = 1 in 8 formula units, Ti₇ScHO₁₆", "r²SCAN+rVV10": 23.3, "PBEsol": -31.8, "LDA": -5.1, "HSE06": -54.8}, {"member": "n = 2 in 8 formula units, Ti₆Sc₂H₂O₁₆", "note": "As the cell repeats, its added Sc atoms form endless rows of sites under 4.7 Å apart.", "r²SCAN+rVV10": 46.5, "PBEsol": -4.6, "LDA": 22.6, "HSE06": -29.0}], "agreement": {"margin": 1.5, "all methods": {"on_each_member's_sign": {"agree": 1, "disagree": 3}, "on_each_pair's_order": {"agree": 6, "disagree": 0}}, "PBEsol against r²SCAN+rVV10": {"on_each_member's_sign": {"agree": 1, "disagree": 3}, "on_each_pair's_order": {"agree": 6, "disagree": 0}, "mean_difference": -55.5, "mean_absolute_difference_as_percent_of_the_mean_size": 275.1, "mean_absolute_difference_in_changes_between_members_as_percent_of_their_mean_size": 14.4}, "LDA against r²SCAN+rVV10": {"on_each_member's_sign": {"agree": 2, "disagree": 2}, "on_each_pair's_order": {"agree": 6, "disagree": 0}, "mean_difference": -28.2, "mean_absolute_difference_as_percent_of_the_mean_size": 139.9, "mean_absolute_difference_in_changes_between_members_as_percent_of_their_mean_size": 12.5}, "HSE06 against r²SCAN+rVV10": {"on_each_member's_sign": {"agree": 1, "disagree": 3}, "on_each_pair's_order": {"agree": 6, "disagree": 0}, "mean_difference": -81.7, "mean_absolute_difference_as_percent_of_the_mean_size": 405.1, "mean_absolute_difference_in_changes_between_members_as_percent_of_their_mean_size": 25.3}}}]}